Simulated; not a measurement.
{"fragment": "CH3", "formula": "CH3", "covered_by": "Cl*, 6 in the cell, or 5.6 a nm²", "face": "RuAl(100)", "about": "Part of a network of reactions for the thermal atomic layer deposition of RuAl on itself. The slab was cut from the crystal at rev-vdW-DF2's lattice (a = 2.993 Å), and is 8.8 Å thick, with its lowest 57% of atoms held and Al outermost. In rev-vdW-DF2 it had the lowest surface energy of 8 endings of 5 low-index faces that aren't polar, each in its smallest cell, at chemical potentials midway between those of the film's equilibria with its two neighbouring solids. In rev-vdW-DF2's tests of this slab with Cl, CO and an adatom, a finer k-mesh than the energies' moved an energy of adsorption by up to 0.02 eV (0.9%), a wider cell (where the site was the same) by 0.02 eV (0.9%), and more held layers by 0.02 eV (1.2%), where the percentages are of those energies' mean size.", "method": "Plane-wave PAW DFT in our DFT code. rev-vdW-DF2 made the structures and vibrations, from starts that learned potentials proposed, and r²SCAN+rVV10, optB88-vdW and RPBE are single points on those structures. optB88-vdW is close kin to rev-vdW-DF2, so their agreement shows little. RPBE has no dispersion, so it binds large fragments too weakly, to the slab and to each other. A star marks what is adsorbed. Energies are electronic, with no zero-point energy unless they say so. PET-MAD ran with D3 dispersion. The slab is Al48Ru36, with its lowest 48 atoms held, in a cell of 1.07 nm² by 25 Å, with a dipole correction. Its k-mesh is 2×2 shifted for structures and 3×3 for energies, which are extrapolated from a Gaussian smearing of 0.2 eV. Each energy had a search for lower electronic states. rev-vdW-DF2's also tested for a magnet, and the other methods have spin only where it found one. In a bond or a structure the slab's atoms are marked (s) and the layer's (l), and z is from the slab's highest atom under the layer alone. Atoms count as bonded within 1.22 times the sum of their covalent radii plus 0.1 Å, and hollows of different stacking aren't told apart. Wavenumbers are with the slab held still, so by the reduced mass the stretch of a bond to one of its atoms is too low, by up to about half where that atom is much the lighter. The layer is held still too, so the stretch of a heavy atom's bond to one of its light atoms can be several times too low. The layer's copies are spectators, and whatever the equation names is added to them. Every structure has that same count, which stay whole on the slab but are arranged anew, and its energy is taken against the layer alone, as its own search arranged it, which needn't be the lowest way. What is added can squeeze the spectators into the rest of a small cell, which can cost more than on a wide face at this coverage. Only a metal atom that is added, bare or in a complex, may bond to spectators, and not if one of its ligands is their like. Any other bond to one counts as another species, and so as another step. Whether such a layer would form, or last at a process's temperature, isn't tested here.", "the_layer_alone_in_rev-vdW-DF2": {"copies_by_their_bonds": {"Cl to 1 Al": 3, "Cl to 2 Al": 3}}, "known_errors": ["Against 9 binding energies of H, O and small molecules on Ru, Rh and Ir, derived from measurements, the mean absolute error was 0.33 eV (29% of the mean size) in rev-vdW-DF2, 0.49 (43%) in r²SCAN+rVV10, 0.33 (29%) in optB88-vdW and 0.29 (25%) in RPBE. In rev-vdW-DF2, all of them were too strong. RPBE's error is mostly that of NH₃ and two alkanes, which it binds too weakly or not at all. In rev-vdW-DF2, 7 differences between them of over 0.2 eV (0.61 on average) were 25% off, and 100% had the right sign. So rev-vdW-DF2 missed our pass mark (0.2 eV and 25%, with differences under 50% off and 85% right in sign). Trends between faces are barely tested. No measured case had a halogen, a precursor or a large ligand, or was on Mo or a compound.", "That check is of clean faces. Among spectators only two values were checked, water's binding among O on Ru and CO's barrier to burning among O on Rh (with 0.44 of a layer, against the measured 0.5), and the mean absolute error was 0.18 eV (20% of the mean size) in rev-vdW-DF2, 0.33 (37%) in r²SCAN+rVV10, 0.18 (21%) in optB88-vdW and 0.27 (30%) in RPBE. These are too few for a pass.", "A lower arrangement may exist. A fragment that is no step's reactant has seldom had such a start.", "Of 161 random states and tops on covered faces, a search twice as long from another seed found one lower by over 0.1 eV for 29 (18%), by 1.12 eV at most, and only a higher one for 25. It found one for 1 of the 2 that had none.", "In 14 random cases with no spin in the narrower cells, VASP's r²SCAN+rVV10 gave the saddles' heights over their two ends within 0.008 eV of this program's on average (1.0% of their mean size), and 0.04 eV at worst."], "search": "The learned potential PET-MAD relaxed 68 starts, and then 32 changes to the lowest. Some were set aside, as it bonded to a spectator (13 starts). Another learned potential relaxed the lowest again. DFT relaxed 4 of the proposed structures.", "reaction": "CH3(g) → CH3*", "its_energy_eV": {"covered": {"rev-vdW-DF2": -2.13, "r²SCAN+rVV10": -1.93, "optB88-vdW": -2.16, "RPBE": -1.59, "range": "0.57 eV, 29% of their mean size (0.23 eV without RPBE)", "signs": "agree"}, "clean": {"rev-vdW-DF2": -2.35, "r²SCAN+rVV10": -2.12, "optB88-vdW": -2.38, "RPBE": -2.03}}, "rise_from_the_clean_face_eV": {"rev-vdW-DF2": 0.23, "r²SCAN+rVV10": 0.19, "optB88-vdW": 0.22, "RPBE": 0.45, "range": "0.26 eV, 95% of their mean size (0.04 eV without RPBE)", "signs": "agree"}, "in_rev-vdW-DF2": {"bonded": "C to 1 Al", "bonded_on_the_clean_face": "C to 1 Al", "bonds_to_the_slab_Å": {"C1–Al(s)": [1.99]}, "own_bonds_Å": {"C1–H2": 1.1, "C1–H3": 1.1, "C1–H4": 1.1}, "bader_charge_e": -0.71, "bader_charges_e": {"C1": -0.73, "H2": 0.01, "H3": 0.01, "H4": 0.0}, "work_function_eV": {"the_layer_alone": 5.76, "with_it": 5.84}, "to_the_nearest_spectators_Å": ["H2–Cl(l) 2.95", "H3–Cl(l) 3.06", "H4–Cl(l) 3.22"], "structure_Å": "C1 0.00 0.00 2.05; H2 -0.20 -0.96 2.56; H3 0.97 0.36 2.42; H4 -0.76 0.72 2.39; Al(s) 0.02 -0.14 0.07; Cl(l) 1.68 -3.10 1.81; Cl(l) 4.02 0.41 2.14; Cl(l) -0.43 3.91 2.07"}, "run_times": ["a search for a fragment's layers with the learned potential PET-MAD (104 atoms): 2,814 s on 16 vCPUs (AMD EPYC).", "anneals by molecular dynamics, and relaxations with a learned potential, and not DFT (90 atoms): 114 s on one shared H100.", "relaxations with a learned potential, and not DFT, 2 runs (90 to 94 atoms): 1 to 2 s each on one shared H100.", "rev-vdW-DF2 relaxation of a slab in our DFT code, 9 runs (90 to 94 atoms): 58 to 109 s each on 16 vCPUs (AMD EPYC, Intel Xeon).", "rev-vdW-DF2 single point on a slab in our DFT code, with a search for lower electronic states, 3 runs (90 to 94 atoms): 25 to 357 s each on 16 vCPUs (AMD EPYC).", "a search for a fragment's poses with the learned potential PET-MAD (88 atoms): 96 s on 16 vCPUs (Intel Xeon).", "a search for a fragment's poses among spectators with the learned potential PET-MAD (94 atoms): 276 s on 16 vCPUs (Intel Xeon).", "r²SCAN+rVV10 single point on a slab in our DFT code, with a search for lower electronic states, 2 runs (90 to 94 atoms): 163 to 253 s each on 16 vCPUs (AMD EPYC, Intel Xeon).", "optB88-vdW single point on a slab in our DFT code, with a search for lower electronic states, 2 runs (90 to 94 atoms): 56 to 84 s each on 16 vCPUs (AMD EPYC, Intel Xeon).", "RPBE single point on a slab in our DFT code, with a search for lower electronic states, 2 runs (90 to 94 atoms): 41 to 82 s each on 16 vCPUs (AMD EPYC, Intel Xeon).", "rev-vdW-DF2 force constants of an adsorbate by finite differences in our DFT code (94 atoms): 286 s on 16 vCPUs (AMD EPYC)."]}